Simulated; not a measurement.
{"material": "amorphous SiO₂/largely crystalline HfO₂ with an oxide layer of 50% Pm and 50% Sm, at 10.9×10¹⁴ cations/cm²", "family": "thinner and thicker dipole layers between amorphous silica and largely crystalline hafnia", "design": {"dopant": "Pm", "codopant": "Sm", "share": 50, "cations": 12}, "added_cations_1e14_per_cm2": {"Pm": 5.44, "Sm": 5.44}, "method": "Learned potentials made this structure. NEP89 quenched the two films, and PET-MAD relaxed them, and then, with every mass set to 25 u, melted the middle of the stack at 5000 K, held it at 3200 K for 4.5 ps, cooled it to 1400 K in 9 ps and then to 100 K, and relaxed it. r²SCAN in our DFT code at 500 eV (PAW, Γ point, dipole correction) then relaxed it for up to 12 steps, towards 0.12 eV/Å. Atoms tagged 0 stayed where the potentials put them, and those tagged 2 moved as one body. The undoped stacks' and crystalline oxides' values were calculated beforehand in our DFT code, with the same PAW files. A threshold shift is the vacuum step of a blank, which is the same stack with a layer of HfO₂, less this stack's. The learned potential is poor for open 4f shells, so it melted La in place of Pm, and only the DFT relaxation tells the two apart. There Pm is trivalent, with its 4f electrons held in the core, so their levels are left out of the gap. The learned potential is poor for open 4f shells, so it melted Y in place of Sm, and only the DFT relaxation tells the two apart. There Sm is trivalent, with its 4f electrons held in the core, so their levels are left out of the gap. The blank's layer has as many cations as this one. What HSE06 adds to the blank is taken from a blank with eight. No cell was tested for whether bonds still join the silica to the hafnia.", "check_against_measurements": "At this dose the method failed its check. With La, Al and Y, mean shifts from the blank were 0.37 V off, where predicting no shift gives 0.29, though the three came out in the measured order. From the stack with no layer, which wasn't the check's zero, they were 0.20 V off. The measured values were interpolated or scaled from other doses, and the other elements and quantities are unchecked at this one. No measured shift was compared for Pm. No measured shift was compared for Sm.", "limits": "There is no silicon channel, gate metal or fixed charge, and the layer was put at the interface by hand. The potentials have no explicit long-range electrostatics. PET-MAD's energies favour large dipoles more than r²SCAN's do, so it probably exaggerates differences between layers. The slab's free faces can set its gap. The melt's height is fixed by an assumed volume for each oxide, which the added thickness mostly repeats.", "note": "This is one small glass. Its step scatters from glass to glass by 0.6 to 1.2 V, depending on the layer, so only the mean of many is a prediction. A state's shares are as our DFT code divides it among the atoms, and another division would give other shares.", "caution": "Some of these results are doubtful; see the notes after them.", "zero_of_the_shifts": "The blank only adds HfO₂ to HfO₂, which should shift nothing, yet its vacuum step lies 0.41 ± 0.05 V from that of the stack with no layer, for an unknown cause. So the zero of these shifts is unsure by about that much, and those from the blank were mostly more negative than the measured ones.", "threshold_shift_of_all_cells_V": {"mean": -0.766, "standard_error": 0.071, "cells": 128, "mean_from_the_stack_with_no_layer": -0.356}, "r2SCAN": {"vacuum_step_hafnia_less_silica_eV": -1.059, "slab_gap_eV": 4.199, "highest_filled_state_shares": {"O": 0.94, "Si": 0.0, "Hf": 0.02, "Sm": 0.02, "Pm": 0.02}, "lowest_empty_state_shares": {"O": 0.54, "Si": 0.01, "Hf": 0.15, "Sm": 0.16, "Pm": 0.14}, "threshold_shift_V": -0.717, "largest_force_left_eV_per_angstrom": 0.818, "dopants": {"Pm": {"effective_coordination_number": 5.03, "oxygen_bond_angstrom": 2.351, "share_of_its_oxygens_on_Si": 0.39, "share_of_its_oxygens_on_Hf": 0.48}, "Sm": {"effective_coordination_number": 5.63, "oxygen_bond_angstrom": 2.351, "share_of_its_oxygens_on_Si": 0.25, "share_of_its_oxygens_on_Hf": 0.64}}, "Si_O_Si_bridges": 43, "oxygens_on_one_Si": 10, "O_O_bonds": 0}, "structure_from_the_learned_potentials": {"cell_angstrom": [10.5, 10.5, 31.0], "elements": "O Si O Si O O O O O O Si O Si O O O O Si O Si O O O Si O O Si O O O O Si Si Si O O Si O Si O O O O O O O Si Si Si O Si O Si Si O Si O O O O Si O Si Si O O O O O O Si O O Hf O O O O O O O Hf O O Hf O O Hf Hf Hf Hf O O O O O Hf O O O O O Hf O Hf Hf Hf O Hf O Hf Hf O O O Hf O Hf Hf O O O O Hf O O O O O O Hf O O Hf O O Hf O O Hf Hf O O O O O Sm Pm O O Pm O O O O O O O O Sm Sm O O Pm Pm O O Sm O Sm Pm Pm Sm O", "tags": "100011000101101101011011100110011111000111001110001001111000010000000100112112122211122211122211212112212121122112112112212212222112221121122211111111111111111111111111111111", "positions_angstrom": [[1.063, 2.71, 10.818], [8.499, 0.38, 6.588], [6.005, 5.307, 8.181], [9.253, 5.872, 7.123], [7.369, 1.698, 12.061], [6.987, 3.507, 9.966], [2.183, 1.842, 8.369], [8.112, 10.235, 8.032], [0.698, 2.908, 6.449], [6.668, 8.933, 9.499], [9.8, 2.844, 7.296], [10.032, 5.721, 10.69], [0.958, 1.727, 9.516], [5.594, 0.103, 7.562], [2.238, 2.438, 13.215], [8.882, 9.942, 10.878], [1.512, 9.627, 8.038], [7.613, 8.924, 10.81], [10.091, 1.973, 8.632], [9.51, 7.04, 9.969], [4.457, 4.214, 10.034], [7.318, 10.379, 5.576], [6.206, 0.838, 9.985], [3.973, 5.24, 11.181], [4.928, 0.881, 12.534], [7.854, 5.862, 6.291], [1.434, 7.113, 6.274], [0.826, 0.276, 10.208], [3.04, 8.512, 9.955], [1.994, 0.681, 6.009], [9.397, 4.352, 7.662], [10.497, 9.664, 11.007], [0.741, 9.53, 14.162], [0.886, 2.862, 12.463], [0.529, 9.647, 12.522], [4.907, 6.678, 11.281], [5.011, 2.874, 6.374], [5.503, 6.865, 6.073], [4.252, 7.87, 6.081], [8.162, 7.42, 10.882], [3.183, 8.136, 12.659], [10.299, 2.118, 13.413], [9.069, 6.907, 8.387], [4.816, 9.271, 5.365], [0.11, 8.218, 10.229], [2.623, 6.12, 10.858], [7.394, 3.258, 11.518], [2.5, 8.381, 8.429], [2.096, 2.129, 6.765], [8.59, 2.023, 6.566], [3.39, 7.55, 11.201], [5.71, 4.23, 5.792], [5.738, 3.947, 9.057], [9.649, 5.033, 12.129], [8.931, 3.65, 11.649], [6.202, 0.653, 11.61], [0.607, 4.518, 12.73], [1.685, 7.072, 7.894], [0.053, 6.23, 6.156], [9.991, 10.393, 6.282], [1.025, 9.971, 6.508], [3.792, 4.706, 12.669], [6.66, 10.376, 8.744], [6.28, 5.552, 6.58], [3.852, 8.416, 7.548], [5.303, 1.534, 5.492], [3.381, 3.003, 6.339], [5.571, 2.79, 7.918], [1.128, 8.597, 5.679], [2.07, 10.252, 14.843], [5.718, 0.02, 5.939], [2.946, 6.941, 5.588], [8.197, 0.153, 21.915], [9.917, 6.029, 21.37], [6.443, 9.23, 23.815], [10.012, 5.528, 19.483], [0.815, 7.526, 21.173], [6.44, 3.983, 23.816], [3.299, 2.962, 15.597], [8.193, 3.657, 25.627], [8.192, 8.908, 25.628], [4.69, 5.097, 24.11], [1.23, 2.284, 20.608], [1.227, 5.155, 22.016], [9.936, 1.18, 21.371], [9.941, 9.231, 23.812], [1.199, 1.214, 25.575], [8.191, 10.346, 24.102], [1.35, 9.184, 20.242], [2.723, 6.447, 21.494], [4.663, 9.37, 20.241], [9.944, 1.256, 23.621], [4.693, 1.214, 25.574], [2.939, 3.984, 23.817], [4.628, 5.531, 21.84], [8.238, 5.056, 22.064], [4.693, 10.345, 24.103], [4.637, 0.183, 21.94], [1.19, 3.655, 25.635], [3.087, 5.694, 19.645], [6.857, 1.928, 17.492], [6.442, 6.507, 23.625], [2.941, 7.761, 25.206], [3.14, 8.359, 21.125], [2.941, 2.508, 25.202], [6.255, 10.464, 17.303], [9.942, 2.51, 25.203], [5.985, 2.929, 15.088], [4.601, 4.378, 19.8], [1.187, 8.908, 25.629], [1.192, 5.095, 24.109], [0.833, 6.222, 17.924], [6.645, 9.578, 11.968], [2.944, 1.261, 23.614], [4.242, 8.662, 18.487], [2.977, 1.393, 21.502], [4.687, 3.655, 25.63], [1.754, 2.547, 18.649], [4.944, 2.818, 16.817], [9.945, 3.98, 23.816], [8.184, 1.218, 25.572], [3.632, 2.968, 18.652], [1.198, 6.467, 25.578], [1.19, 10.347, 24.101], [8.436, 7.391, 21.091], [2.946, 6.511, 23.622], [2.94, 9.235, 23.82], [9.941, 6.506, 23.625], [8.193, 6.466, 25.58], [4.617, 6.576, 14.645], [6.681, 6.291, 21.471], [6.44, 1.257, 23.616], [4.693, 8.904, 25.628], [6.442, 7.758, 25.207], [4.745, 9.036, 16.155], [6.031, 8.022, 20.678], [9.942, 7.763, 25.204], [4.5, 2.744, 21.111], [1.27, 0.086, 21.991], [6.44, 2.509, 25.2], [8.194, 5.096, 24.107], [4.692, 6.464, 25.584], [10.071, 10.194, 20.017], [6.248, 0.134, 19.674], [1.323, 8.296, 18.439], [6.506, 4.937, 20.03], [6.447, 6.089, 13.252], [2.305, 6.256, 14.197], [1.488, 1.112, 17.361], [7.617, 9.003, 17.831], [8.773, 8.31, 15.731], [5.295, 4.612, 17.763], [2.392, 6.335, 16.552], [9.558, 2.649, 16.345], [7.011, 10.409, 15.453], [6.349, 4.019, 12.462], [2.87, 0.185, 19.834], [0.689, 7.956, 14.534], [9.81, 6.473, 16.834], [8.011, 9.184, 19.995], [6.538, 1.618, 21.322], [7.062, 7.808, 14.314], [8.663, 2.349, 20.366], [5.116, 9.148, 14.051], [8.191, 1.793, 14.808], [0.856, 4.076, 17.887], [4.429, 0.873, 17.178], [2.844, 9.851, 17.149], [8.691, 5.785, 13.143], [1.207, 1.897, 15.271], [4.609, 6.764, 17.03], [8.771, 3.622, 18.232], [4.378, 2.822, 13.59], [9.977, 10.272, 14.911]]}, "structure_after_r2SCAN": {"cell_angstrom": [10.5, 10.5, 31.0], "elements": "O Si O Si O O O O O O Si O Si O O O O Si O Si O O O Si O O Si O O O O Si Si Si O O Si O Si O O O O O O O Si Si Si O Si O Si Si O Si O O O O Si O Si Si O O O O O O Si O O Hf O O O O O O O Hf O O Hf O O Hf Hf Hf Hf O O O O O Hf O O O O O Hf O Hf Hf Hf O Hf O Hf Hf O O O Hf O Hf Hf O O O O Hf O O O O O O Hf O O Hf O O Hf O O Hf Hf O O O O O Sm Pm O O Pm O O O O O O O O Sm Sm O O Pm Pm O O Sm O Sm Pm Pm Sm O", "tags": "100011000101101101011011100110011111000111001110001001111000010000000100112112122211122211122211212112212121122112112112212212222112221121122211111111111111111111111111111111", "positions_angstrom": [[1.081, 2.746, 10.727], [8.499, 0.38, 6.588], [6.005, 5.307, 8.181], [9.253, 5.872, 7.123], [7.293, 1.667, 12.06], [7.055, 3.445, 9.842], [2.183, 1.842, 8.369], [8.112, 10.235, 8.032], [0.698, 2.908, 6.449], [6.675, 8.914, 9.473], [9.8, 2.844, 7.296], [10.027, 5.684, 10.707], [0.96, 1.719, 9.482], [5.594, 0.103, 7.562], [2.257, 2.462, 13.103], [8.888, 9.899, 10.852], [1.512, 9.627, 8.038], [7.622, 8.861, 10.783], [10.091, 1.973, 8.632], [9.523, 7.007, 9.97], [4.455, 4.215, 10.02], [7.318, 10.379, 5.576], [6.21, 0.813, 9.986], [4.059, 5.31, 11.15], [4.839, 0.661, 12.426], [7.854, 5.862, 6.291], [1.434, 7.113, 6.274], [0.811, 0.275, 10.151], [2.999, 8.545, 9.953], [1.994, 0.681, 6.009], [9.397, 4.352, 7.662], [10.507, 9.634, 10.92], [0.678, 9.458, 14.019], [0.902, 2.809, 12.358], [0.638, 9.611, 12.388], [4.911, 6.74, 11.047], [5.011, 2.874, 6.374], [5.503, 6.865, 6.073], [4.252, 7.87, 6.081], [8.194, 7.378, 10.866], [3.318, 8.125, 12.646], [10.32, 1.967, 13.214], [9.069, 6.907, 8.387], [4.816, 9.271, 5.365], [0.135, 8.179, 10.171], [2.616, 6.14, 10.978], [7.394, 3.204, 11.403], [2.5, 8.381, 8.429], [2.096, 2.129, 6.765], [8.59, 2.023, 6.566], [3.444, 7.582, 11.157], [5.71, 4.23, 5.792], [5.738, 3.947, 9.057], [9.654, 4.993, 12.153], [8.904, 3.622, 11.663], [6.169, 0.541, 11.598], [0.617, 4.447, 12.716], [1.685, 7.072, 7.894], [0.053, 6.23, 6.156], [9.991, 10.393, 6.282], [1.025, 9.971, 6.508], [3.94, 4.766, 12.647], [6.66, 10.376, 8.744], [6.28, 5.552, 6.58], [3.852, 8.416, 7.548], [5.303, 1.534, 5.492], [3.381, 3.003, 6.339], [5.571, 2.79, 7.918], [1.128, 8.597, 5.679], [1.859, 10.258, 14.814], [5.718, 0.02, 5.939], [2.946, 6.941, 5.588], [8.501, -0.477, 21.423], [10.202, 5.404, 20.929], [6.726, 8.581, 23.341], [10.352, 4.733, 19.07], [1.096, 6.905, 20.784], [6.724, 3.335, 23.342], [3.489, 2.896, 15.412], [8.477, 3.008, 25.153], [8.476, 8.26, 25.154], [4.974, 4.449, 23.636], [1.492, 1.83, 20.37], [1.481, 4.521, 21.564], [10.254, 0.594, 20.903], [10.225, 8.583, 23.337], [1.483, 0.566, 25.1], [8.475, 9.698, 23.627], [1.661, 8.513, 19.732], [2.945, 5.868, 21.086], [4.827, 8.721, 19.824], [10.228, 0.608, 23.146], [4.977, 0.566, 25.1], [3.222, 3.336, 23.343], [4.922, 4.974, 21.338], [8.525, 4.466, 21.603], [4.976, 9.696, 23.628], [4.916, -0.479, 21.444], [1.473, 3.006, 25.16], [3.2, 5.028, 19.256], [6.823, 1.738, 17.409], [6.725, 5.859, 23.151], [3.225, 7.112, 24.732], [3.431, 7.758, 20.874], [3.224, 1.86, 24.728], [6.386, 10.192, 16.877], [10.226, 1.862, 24.728], [6.192, 3.15, 14.908], [4.847, 3.868, 19.486], [1.471, 8.26, 25.154], [1.475, 4.447, 23.635], [0.623, 5.793, 17.373], [6.679, 9.501, 11.959], [3.228, 0.613, 23.14], [3.502, 8.063, 18.379], [3.204, 0.814, 21.044], [4.971, 3.006, 25.156], [1.867, 2.671, 18.492], [5.083, 2.669, 16.558], [10.228, 3.332, 23.341], [8.468, 0.57, 25.098], [3.81, 2.539, 18.351], [1.481, 5.819, 25.104], [1.474, 9.699, 23.627], [8.705, 6.729, 20.475], [3.23, 5.862, 23.148], [3.224, 8.587, 23.346], [10.225, 5.858, 23.15], [8.477, 5.818, 25.106], [4.541, 6.507, 14.658], [6.982, 5.686, 20.956], [6.723, 0.609, 23.142], [4.976, 8.256, 25.154], [6.726, 7.11, 24.732], [5.042, 8.728, 16.352], [6.204, 7.251, 19.864], [10.226, 7.115, 24.73], [4.718, 2.188, 20.744], [1.537, -0.554, 21.526], [6.723, 1.861, 24.726], [8.477, 4.448, 23.633], [4.975, 5.816, 25.11], [10.446, 9.688, 19.532], [6.387, -0.526, 19.125], [0.867, 7.658, 18.117], [6.862, 4.165, 19.644], [6.468, 5.48, 13.874], [2.355, 6.231, 13.872], [1.556, 1.134, 17.389], [7.924, 8.838, 17.134], [8.934, 7.818, 15.289], [5.33, 4.47, 17.514], [2.211, 6.145, 16.115], [9.439, 2.353, 16.066], [6.809, 10.429, 14.963], [6.288, 4.027, 12.187], [3.122, -0.348, 19.417], [0.691, 7.857, 14.319], [9.467, 5.902, 16.446], [8.377, 8.629, 19.325], [6.802, 1.056, 20.822], [7.034, 7.626, 14.16], [8.939, 1.745, 19.866], [5.239, 8.855, 14.042], [8.385, 1.426, 14.387], [1.17, 3.798, 17.046], [4.565, 0.681, 16.63], [2.882, 9.835, 16.906], [8.801, 5.694, 13.286], [1.206, 2.134, 15.314], [4.282, 6.458, 16.938], [8.649, 3.139, 18.0], [4.432, 2.674, 13.373], [9.734, 9.958, 14.605]]}, "notes_on_the_results": {"known_limit": "Where our DFT code holds a lanthanide's 4f shell in the core, it uses pslibrary's PAW files with an added f projector. That projector was set by agreement with VASP, so a repeat in VASP isn't wholly independent. "}, "run_times": ["melt and quench of 2 cells with the learned potential PET-MAD, 64 runs (174 atoms): 3,325 to 5,804 s each on 4 vCPUs (AMD EPYC, Intel Xeon).", "r²SCAN relaxation in our DFT code, 128 runs (174 atoms): 193 to 1,130 s each on 16 vCPUs (AMD EPYC, Intel Xeon).", "HSE06 single point in our DFT code, 4 runs (174 atoms): 570 to 1,102 s each on 16 vCPUs (AMD EPYC, Intel Xeon)."]}